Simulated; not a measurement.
{"formula": "LiInMo3O8", "space_group": "P3m1", "property": "point defect", "of": {"defect": "Tm on In's site"}, "method": {"name": "r²SCAN supercell at one k-point, searched from several starting structures in PBEsol, corrected for its size, and set against HSE06's band edges, with the 4f electrons of Tm held in the core, as many as Tm³⁺ has", "program": "VASP 6.6.1, with our DFT code for the band edges and the permittivity, and pydefect 0.10.1 for the correction", "known_error": "This sort of defect wasn't checked systematically, but donors' levels deeper than 0.1 eV were 0.4 eV from measured ones on average, and anion vacancies' 0.6 eV; any level at which the 4f shell of Tm gains or loses an electron is missing, and so is any charge that needs one; formation energies were 0.5 eV off for Schottky and Frenkel pairs, nearly all in halides, and a like calculation of neutral oxygen vacancies was 0.8 eV off."}, "notes": ["Charges from +2 to −2 were calculated, in a supercell of 78 atoms whose images lie 9.9 Å apart. There, at one mean-value k-point, away from Γ, VASP relaxed 15 defect structures with PBEsol, and then, with r²SCAN, the best at each charge that the defect held. A relaxation stops, often at its first step in the second functional, once it is predicted to gain under 4 meV more in the first or 8 meV in the second, and that gain is counted. One that runs out of steps may have up to 50 meV left. The size correction (after Kumagai and Oba) uses a static permittivity of 8.5 to 16.1 by axis.", "The 4f electrons of Tm are held in the core, so any band edge, level or trapping that they would bring is left out.", "O₂ is taken as no richer than at 1000 K and 1 bar, and all else is at 0 K.", "An electron that might trap itself beside it wasn't sought. Only the nearest neighbours are listed, so longer bonds may be left out. In such a compound of Mo, HSE06's gap may be too wide as well as too narrow, and the levels' depths err with it. The edges' error also passes into the formation energies of charged states, and of those with a shallow or localised carrier.", "The remaining notes are on the crystal's structure and ground state.", "The gap in r²SCAN is typically 20 to 30% too narrow, by our tests."], "caution": "Some of these results are doubtful; see the notes after them.", "structure": {"cell": {"a": 5.737, "c": 5.02}, "sites": [["Li", "1a", 0, 0, 0], ["In", "1b", "1/3", "2/3", 0.0331], ["Mo", "3d", 0.813, 0.187, 0.555], ["O", "1a", 0, 0, 0.3604], ["O", "1c", "2/3", "1/3", 0.8352], ["O", "3d", 0.1587, 0.8413, 0.7795], ["O", "3d", 0.5007, 0.4993, 0.3174]], "relaxed_in": "r²SCAN", "starting_structure": "a calculated one from the Materials Project"}, "values": {"host_band_gap_eV": 2.68, "stable_charges": [0], "transition_levels": [], "formation_energy_with_fermi_level_at_valence_band_top_eV": {"0": -0.39}, "formation_energy_with_fermi_level_in_mid_gap_eV": -0.39, "growth_for_these_energies": {"favours_the_defect": "most", "chemical_potentials_from_elements_at_0_K_eV": {"Tm": -5.99, "In": -0.91}, "in_equilibrium_with": ["solid MoO₂ from the Materials Project", "solid Li₅Mo₃O₈ from our own calculations", "solid Tm₅Mo₂O₁₂ (structure by analogy)"]}}, "ground_state": {"method": "r²SCAN", "program": "our DFT code", "energy_above_hull_meV_per_atom": 0, "magnetic_order": "none"}, "notes_on_the_results": {"notes": ["Its formation energy is below zero at every Fermi level, so either the crystal takes up this defect in bulk, or a competing phase that would limit it isn't listed.", "Aligned by the mean electrostatic potential, HSE06's valence-band top lies 0.56 eV below r²SCAN's, and its conduction-band bottom 0.39 eV above r²SCAN's, whose gap is 1.73 eV with the supercell's settings. Unless it is said below, a deep level stays put while those edges move, so its depth changes by that edge's shift.", "At a charge of 0, it has 6 O at 2.18 to 2.23 Å, where In had 6 O at 2.15 to 2.19 Å. At a charge of +1 the defect has the localised hole. 31% of its orbital is on one Mo, with 42% in all on two more Mo nearby. The first Mo's 6 bonds to O, of 1.96 to 2.10 Å, shorten by between 0.00 and 0.07 Å.", "The following capture's numbers are only for information, and aren't settled, since the energy of one of its two charges isn't. At a charge of +1 the defect can capture an electron from the conduction-band bottom, which frees 2.24 eV. The atoms then move, by 1.5 amu^½ Å in mass-weighted distance, and give 0.59 eV to phonons, so the emission peaks at 1.65 eV. Of that relaxation, 0.15 eV is the correction for the cell's size, mostly for the ions' polarisation beyond it. The motion and its forces are only those within the cell. By the forces that set off that motion, the phonons' mean energy is 65 meV, and so the Huang–Rhys factor is 9.2. That makes the band 0.46 eV wide at half its height in the cold, and 0.50 eV at 300 K. The two states' parabolas cross 1.1 eV up, which is the classical barrier to capture without light. Any error in HSE06's gap passes into these energies.", "A hole traps itself beside it by 0.44 eV, and in the perfect crystal by 0.43 eV, so the defect hardly binds it, and the energy and levels at a charge of +1 aren't counted.", "These numbers aren't settled, and are only for information. With the Fermi level at the valence-band top, the formation energy came out at −0.83 eV at a charge of +1. A localised carrier's energy is from an orbital of the distorted cell without it, and moves with its band edge from r²SCAN to HSE06. Counted from the valence-band top, the runs put the level (+1/0) at 0.44 eV."]}, "run_times": {"this_property": ["Our DFT code, r²SCAN single point (13 atoms, 80 k-points): 7 s on 4 vCPUs (Intel Xeon).", "Our DFT code, HSE06 single point with band energies (13 atoms, 80 k-points, bands at 2 k-points): 38 s on 16 vCPUs (Intel Xeon).", "Our DFT code, r²SCAN single point with band energies (13 atoms, 150 k-points, bands at 4 k-points): 11 s on 4 vCPUs (Intel Xeon).", "Our DFT code, r²SCAN DFPT Γ-point phonons, permittivity and Born charges with their ground state (13 atoms, 150 k-points, further k-points of its own for the field's response): 49 s on 16 vCPUs (Intel Xeon).", "pydefect, finite-size charge corrections, 15 runs: 2 to 4 s each on 4 vCPUs, summing to 34 s.", "Its runs, timed or not, include those on the perfect crystal, and any on an element, but not those behind its hull of competing phases."]}}